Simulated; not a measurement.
{"material": "amorphous SiO₂/largely crystalline HfO₂ with an oxide layer of Nb, at 3.6×10¹⁴ cations/cm²", "family": "thinner and thicker dipole layers between amorphous silica and largely crystalline hafnia", "design": {"dopant": "Nb", "codopant": null, "share": 50, "cations": 4}, "added_cations_1e14_per_cm2": {"Nb": 3.63}, "method": "Learned potentials made this structure. NEP89 quenched the two films, and PET-MAD relaxed them, and then, with every mass set to 25 u, melted the middle of the stack at 5000 K, held it at 3200 K for 4.5 ps, cooled it to 1400 K in 9 ps and then to 100 K, and relaxed it. r²SCAN at 500 eV (PAW, Γ point, dipole correction) then relaxed it for up to 12 steps, towards 0.12 eV/Å. Atoms tagged 0 stayed where the potentials put them, and those tagged 2 moved as one body. The undoped stacks' and crystalline oxides' values were calculated beforehand in the DFT code, with the same PAW files. A threshold shift is the vacuum step of a blank, which is the same stack with a layer of HfO₂, less this stack's. The blank's layer has as many cations as this one. What HSE06 adds to the blank is taken from a blank with eight. No cell was tested for whether bonds still join the silica to the hafnia.", "check_against_measurements": "At this dose the method failed its check. With La, Al and Y, mean shifts from the blank were 0.165 V off, where predicting no shift gives 0.166, though the three came out in the measured order. From the stack with no layer, which wasn't the check's zero, they were 0.05 V off. The measured values were interpolated or scaled from other doses, and the other elements and quantities are unchecked at this one. No measured shift was compared for Nb.", "limits": "There is no silicon channel, gate metal or fixed charge, and the layer was put at the interface by hand. The potentials have no explicit long-range electrostatics. PET-MAD's energies favour large dipoles more than r²SCAN's do, so it probably exaggerates differences between layers. The slab's free faces can set its gap. The melt's height is fixed by an assumed volume for each oxide, which the added thickness mostly repeats.", "note": "This is one small glass. Its step scatters from glass to glass by 0.6 to 1.2 V, depending on the layer, so only the mean of many is a prediction. A state's shares are as the DFT code divides it among the atoms, and another division would give other shares.", "zero_of_the_shifts": "The blank only adds HfO₂ to HfO₂, which should shift nothing, yet its vacuum step lies 0.21 ± 0.05 V from that of the stack with no layer, for an unknown cause. So the zero of these shifts is unsure by about that much, and those from the blank were mostly more negative than the measured ones.", "threshold_shift_of_all_cells_V": {"mean": -0.245, "standard_error": 0.067, "cells": 128, "mean_from_the_stack_with_no_layer": -0.032}, "r2SCAN": {"vacuum_step_hafnia_less_silica_eV": -1.07, "slab_gap_eV": 3.614, "highest_filled_state_shares": {"Si": 0.0, "O": 0.96, "Hf": 0.04, "Nb": 0.0}, "lowest_empty_state_shares": {"Si": 0.01, "O": 0.33, "Hf": 0.04, "Nb": 0.61}, "threshold_shift_V": -0.642, "largest_force_left_eV_per_angstrom": 0.106, "dopants": {"Nb": {"effective_coordination_number": 4.72, "oxygen_bond_angstrom": 1.916, "share_of_its_oxygens_on_Si": 0.44, "share_of_its_oxygens_on_Hf": 0.5}}, "Si_O_Si_bridges": 43, "oxygens_on_one_Si": 10, "O_O_bonds": 0}, "structure_from_the_learned_potentials": {"cell_angstrom": [10.5, 10.5, 29.0], "elements": "Si O Si O O O O Si Si Si O Si Si O O O O O Si O O O Si Si O O Si O O Si Si O Si O O O O O Si O O Si O O O O O Si Si O O O O Si Si O O O O O O Si Si O O O O Si O Si O O O Hf Hf O Hf Hf O Hf Hf O O O O O O O O O Hf Hf Hf O O O O O O O Hf Hf Hf Hf O O O O Hf O O O Hf O O Hf O O O O O Hf O O O O O Hf O O O O Hf O Hf Hf Hf Hf O O O O O Hf Nb O O Nb O O Nb O O O O Nb O O", "tags": "11111001000011011001110101010110000100111000010100101100000111001011101122211121121121111122211112121112121211111212221211212212111211111211122111111111111111", "positions_angstrom": [[6.444, 6.728, 10.013], [1.064, 7.243, 13.324], [1.819, 4.332, 10.982], [3.185, 0.44, 12.529], [7.206, 0.268, 10.107], [4.228, 0.771, 6.319], [3.615, 0.023, 8.674], [9.999, 5.962, 10.304], [8.544, 1.323, 6.435], [1.654, 8.799, 6.939], [7.317, 7.693, 6.416], [6.32, 3.353, 6.471], [7.797, 4.36, 11.167], [7.082, 3.071, 10.502], [10.498, 6.438, 8.86], [6.784, 5.649, 11.179], [8.94, 4.772, 10.093], [3.289, 8.769, 6.77], [4.272, 9.977, 7.289], [6.824, 8.209, 10.437], [2.038, 3.25, 12.167], [5.707, 3.078, 15.284], [1.027, 1.058, 6.15], [5.75, 2.826, 9.603], [3.034, 5.487, 8.336], [4.848, 1.822, 10.611], [7.544, 6.204, 7.059], [9.485, 7.293, 11.053], [8.376, 9.32, 8.299], [4.695, 0.956, 12.026], [1.166, 2.464, 13.28], [3.107, 3.1, 7.445], [0.102, 6.146, 7.281], [7.594, 2.522, 5.886], [7.888, 10.376, 6.019], [0.242, 1.42, 12.471], [9.104, 5.886, 6.752], [1.35, 9.315, 8.481], [2.868, 0.136, 14.109], [9.741, 0.307, 10.227], [0.569, 5.289, 11.338], [2.081, 4.222, 7.98], [1.308, 1.248, 7.756], [0.946, 4.78, 6.973], [2.177, 1.953, 5.372], [4.309, 10.23, 14.83], [8.712, 1.345, 8.079], [6.816, 9.61, 11.169], [7.343, 9.203, 7.019], [6.665, 4.953, 6.479], [5.284, 1.63, 13.379], [1.139, 9.95, 5.892], [5.408, 10.008, 11.792], [3.984, 5.471, 9.636], [8.544, 0.18, 9.203], [5.803, 9.532, 7.411], [6.145, 2.661, 7.95], [0.892, 7.412, 6.631], [7.179, 6.339, 8.638], [8.467, 4.093, 12.625], [1.553, 3.732, 9.475], [0.458, 0.372, 11.258], [2.012, 0.276, 8.867], [4.918, 3.121, 5.634], [3.113, 5.288, 10.98], [10.025, 1.533, 5.79], [1.733, 0.777, 10.351], [7.826, 9.441, 13.998], [4.943, 4.202, 9.523], [3.613, 2.255, 6.145], [4.851, 6.807, 9.735], [7.943, 9.477, 12.35], [2.014, 9.712, 21.779], [9.02, 8.041, 22.909], [0.281, 5.604, 21.301], [0.45, 6.256, 19.352], [9.007, 2.727, 20.732], [9.123, 2.825, 16.966], [9.029, 4.615, 21.806], [1.936, 2.535, 16.543], [5.401, 7.829, 19.244], [7.27, 6.796, 23.037], [2.079, 2.007, 18.55], [5.951, 7.503, 17.36], [5.518, 1.649, 22.483], [8.896, 6.564, 13.512], [7.201, 6.423, 19.353], [3.619, 7.42, 15.288], [0.224, 6.015, 15.389], [3.72, 6.549, 19.373], [3.761, 0.314, 22.316], [7.262, 0.313, 22.328], [5.517, 8.05, 22.902], [5.737, 10.22, 16.876], [3.784, 3.687, 20.268], [0.3, 3.476, 14.175], [7.371, 1.743, 16.704], [3.772, 9.236, 23.619], [8.975, 9.928, 18.056], [9.02, 1.645, 22.499], [0.242, 0.329, 18.526], [1.708, 7.618, 15.24], [3.718, 0.63, 18.434], [3.78, 5.608, 21.299], [0.499, 3.863, 17.09], [2.019, 1.649, 22.481], [7.261, 3.679, 20.315], [2.009, 7.142, 21.102], [7.265, 5.784, 17.358], [3.595, 1.122, 20.473], [0.326, 1.089, 20.45], [5.73, 4.462, 17.844], [2.032, 2.719, 20.695], [5.531, 4.622, 21.796], [8.773, 4.567, 18.02], [0.259, 0.311, 22.326], [5.511, 7.141, 21.097], [3.77, 6.794, 23.04], [3.832, 1.634, 16.615], [0.266, 9.231, 23.628], [1.836, 9.54, 14.644], [7.24, 0.561, 18.441], [7.26, 9.234, 23.628], [0.224, 8.9, 19.514], [2.03, 4.619, 21.798], [0.271, 6.79, 23.046], [7.379, 1.129, 20.5], [7.285, 5.606, 21.299], [3.945, 9.156, 19.118], [9.0, 1.921, 18.748], [0.58, 9.428, 11.913], [5.519, 9.714, 21.767], [5.259, 8.43, 15.731], [1.972, 9.945, 18.004], [0.011, 5.758, 17.449], [8.83, 8.161, 19.194], [5.526, 2.703, 20.678], [2.016, 8.044, 22.908], [8.376, 4.439, 15.581], [8.909, 7.107, 17.456], [0.273, 3.652, 20.305], [9.023, 7.138, 21.101], [9.014, 9.708, 21.782], [2.041, 7.984, 19.103], [4.86, 4.418, 16.223], [6.736, 8.354, 14.482], [0.145, 1.412, 16.69], [5.759, 1.192, 15.328], [1.512, 7.288, 17.26], [7.294, 0.359, 14.548], [9.415, 4.946, 14.141], [5.878, 5.815, 15.615], [5.497, 1.596, 18.887], [9.372, 9.033, 14.284], [7.014, 9.14, 19.371], [10.067, 8.042, 12.727], [2.112, 1.664, 14.447], [2.987, 4.27, 16.148]]}, "structure_after_r2SCAN": {"cell_angstrom": [10.5, 10.5, 29.0], "elements": "Si O Si O O O O Si Si Si O Si Si O O O O O Si O O O Si Si O O Si O O Si Si O Si O O O O O Si O O Si O O O O O Si Si O O O O Si Si O O O O O O Si Si O O O O Si O Si O O O Hf Hf O Hf Hf O Hf Hf O O O O O O O O O Hf Hf Hf O O O O O O O Hf Hf Hf Hf O O O O Hf O O O Hf O O Hf O O O O O Hf O O O O O Hf O O O O Hf O Hf Hf Hf Hf O O O O O Hf Nb O O Nb O O Nb O O O O Nb O O", "tags": "11111001000011011001110101010110000100111000010100101100000111001011101122211121121121111122211112121112121211111212221211212212111211111211122111111111111111", "positions_angstrom": [[6.438, 6.76, 10.005], [0.968, 7.38, 13.304], [1.806, 4.469, 10.962], [3.207, 0.726, 12.537], [7.204, 0.27, 10.104], [4.228, 0.771, 6.319], [3.615, 0.023, 8.674], [9.971, 6.068, 10.307], [8.544, 1.323, 6.435], [1.654, 8.799, 6.939], [7.317, 7.693, 6.416], [6.32, 3.353, 6.471], [7.772, 4.411, 11.166], [7.097, 3.115, 10.474], [10.498, 6.438, 8.86], [6.726, 5.671, 11.173], [8.919, 4.874, 10.122], [3.289, 8.769, 6.77], [4.272, 9.977, 7.289], [6.855, 8.213, 10.482], [2.01, 3.444, 12.187], [5.155, 3.124, 15.13], [1.027, 1.058, 6.15], [5.763, 2.876, 9.579], [3.034, 5.487, 8.336], [4.85, 1.864, 10.533], [7.544, 6.204, 7.059], [9.51, 7.469, 10.952], [8.376, 9.32, 8.299], [4.728, 1.008, 11.941], [1.046, 2.711, 13.244], [3.107, 3.1, 7.445], [0.102, 6.146, 7.281], [7.594, 2.522, 5.886], [7.888, 10.376, 6.019], [0.156, 1.693, 12.359], [9.104, 5.886, 6.752], [1.35, 9.315, 8.481], [2.751, 0.467, 14.089], [9.742, 0.349, 10.208], [0.565, 5.432, 11.328], [2.081, 4.222, 7.98], [1.308, 1.248, 7.756], [0.946, 4.78, 6.973], [2.177, 1.953, 5.372], [4.174, 10.648, 14.853], [8.712, 1.345, 8.079], [6.771, 9.633, 11.173], [7.343, 9.203, 7.019], [6.665, 4.953, 6.479], [5.596, 1.598, 13.173], [1.139, 9.95, 5.892], [5.295, 9.997, 11.671], [4.002, 5.525, 9.612], [8.544, 0.18, 9.203], [5.803, 9.532, 7.411], [6.145, 2.661, 7.95], [0.892, 7.412, 6.631], [7.179, 6.339, 8.638], [8.442, 4.155, 12.612], [1.544, 3.787, 9.49], [0.428, 0.539, 11.253], [2.012, 0.276, 8.867], [4.918, 3.121, 5.634], [3.123, 5.39, 10.952], [10.025, 1.533, 5.79], [1.732, 0.821, 10.339], [7.845, 9.635, 14.052], [4.966, 4.259, 9.505], [3.613, 2.255, 6.145], [4.856, 6.871, 9.681], [7.872, 9.583, 12.394], [1.455, 10.203, 21.781], [8.461, 8.532, 22.912], [-0.278, 6.095, 21.303], [-0.105, 6.759, 19.326], [8.45, 3.208, 20.74], [8.742, 3.266, 16.96], [8.47, 5.106, 21.809], [1.452, 2.974, 16.479], [4.868, 8.285, 19.229], [6.711, 7.287, 23.039], [1.443, 2.464, 18.616], [5.42, 7.864, 17.342], [4.959, 2.14, 22.486], [8.734, 6.724, 13.322], [6.635, 6.858, 19.36], [3.356, 7.792, 15.303], [-0.094, 6.349, 15.376], [3.172, 7.034, 19.38], [3.202, 0.804, 22.318], [6.703, 0.804, 22.33], [4.958, 8.54, 22.905], [5.688, 10.566, 16.693], [3.23, 4.182, 20.254], [0.253, 3.728, 14.216], [7.021, 2.18, 16.622], [3.213, 9.726, 23.622], [8.477, 10.381, 18.065], [8.461, 2.136, 22.502], [-0.278, 0.806, 18.565], [1.452, 7.964, 15.23], [3.089, 1.131, 18.52], [3.221, 6.099, 21.302], [0.077, 4.33, 17.151], [1.46, 2.14, 22.484], [6.706, 4.161, 20.313], [1.45, 7.633, 21.105], [6.712, 6.162, 17.426], [3.073, 1.663, 20.512], [-0.252, 1.586, 20.476], [5.298, 4.68, 17.827], [1.463, 3.224, 20.702], [4.972, 5.112, 21.798], [8.287, 5.021, 17.928], [-0.3, 0.802, 22.329], [4.952, 7.632, 21.099], [3.211, 7.285, 23.042], [3.175, 2.027, 16.759], [-0.293, 9.722, 23.63], [1.719, 9.846, 14.577], [6.755, 1.01, 18.431], [6.7, 9.725, 23.63], [-0.311, 9.374, 19.547], [1.47, 5.11, 21.8], [-0.288, 7.281, 23.048], [6.837, 1.609, 20.499], [6.726, 6.096, 21.301], [3.462, 9.638, 19.056], [8.486, 2.383, 18.75], [0.523, 9.65, 12.022], [4.96, 10.205, 21.77], [5.009, 8.812, 15.669], [1.425, 10.38, 18.073], [-0.476, 6.235, 17.415], [8.328, 8.612, 19.165], [4.968, 3.168, 20.652], [1.457, 8.535, 22.91], [8.155, 4.609, 15.395], [8.374, 7.536, 17.436], [-0.295, 4.161, 20.314], [8.464, 7.629, 21.104], [8.455, 10.199, 21.784], [1.511, 8.457, 19.098], [4.498, 4.535, 16.162], [6.611, 8.715, 14.557], [-0.304, 1.834, 16.668], [5.899, 1.375, 15.143], [1.062, 7.748, 17.232], [7.594, 0.637, 14.587], [9.291, 5.17, 14.092], [5.561, 5.952, 15.633], [4.974, 1.968, 18.855], [9.349, 9.085, 14.315], [6.493, 9.588, 19.341], [9.994, 8.185, 12.663], [1.947, 1.92, 14.401], [2.641, 4.652, 16.076]]}, "run_times": ["melt and quench of 2 cells with the learned potential PET-MAD, 64 runs (158 atoms): 1,985 to 5,702 s each on 4 vCPUs (AMD EPYC, Intel Xeon).", "r²SCAN relaxation, 128 runs (158 atoms): 85 to 743 s each on 16 vCPUs (AMD EPYC, Intel Xeon).", "HSE06 single point, 4 runs (158 atoms): 402 to 542 s each on 16 vCPUs (AMD EPYC)."]}